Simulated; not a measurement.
{"material": "amorphous Si₈₂Mg₁₈ oxynitride with 15% N", "nominal_atomic_percent": {"Mg": 6.68, "N": 9.43, "O": 53.44, "Si": 30.45}, "how_its_cells_were_made": "The learned potential PET-MAD-S 1.6 cooled 6 melts of about 102 atoms (starting temperature 3900 to 4400 K) at 87 to 97 K/ps, with its pressure corrected to DFT's, to 45% of their starting temperature, and then to 300 K in a few ps. VASP, in r²SCAN+rVV10 without spin, then relaxed each glass's atoms and volume at 0 K. Springs kept the hot anions from pairing. So fast a quench leaves more disorder than a real glass has, and the composition may really crystallise or unmix.", "cell": "Number 3 of 6. One cell's values scatter about the glass's.", "atoms_in_the_cell": {"Mg": 7, "N": 10, "O": 56, "Si": 32}, "structure": {"method": "A learned potential's quench, last relaxed in r²SCAN+rVV10 by our DFT code.", "cubic_cell_side_angstrom": 11.298, "positions_angstrom": {"Mg": [[1.02, 0.24, 5.31], [8.07, 3.55, 10.56], [9.47, 6.29, 0.92], [1.39, 10.93, 8.62], [1.11, 3.99, 3.32], [5.61, 2.38, 9.07], [10.73, 1.12, 3.13]], "N": [[11.26, 4.82, 9.11], [9.44, 6.97, 9.12], [7.93, 5.63, 11.03], [10.06, 3.31, 11.13], [11.14, 6.59, 0.0], [2.55, 4.23, 8.36], [5.41, 6.9, 0.16], [5.34, 4.41, 4.17], [3.83, 6.78, 8.93], [7.27, 1.94, 7.91]], "O": [[0.83, 5.76, 6.69], [2.84, 0.6, 5.63], [8.51, 0.4, 3.66], [3.83, 2.35, 10.28], [11.05, 8.15, 6.23], [0.73, 8.43, 2.42], [1.47, 7.1, 4.59], [7.0, 0.08, 5.67], [5.0, 0.7, 7.39], [2.38, 7.89, 6.91], [1.28, 4.38, 0.23], [2.73, 1.5, 8.08], [9.59, 9.14, 2.44], [0.02, 0.11, 9.87], [6.4, 11.13, 10.52], [2.58, 6.75, 0.39], [6.67, 5.05, 1.97], [2.84, 3.67, 3.76], [8.11, 4.46, 8.63], [3.98, 5.62, 2.24], [8.94, 0.1, 11.26], [10.95, 1.74, 4.97], [0.26, 2.7, 2.23], [4.53, 3.07, 1.76], [4.08, 4.68, 11.13], [5.27, 8.92, 9.56], [9.36, 10.08, 5.58], [1.16, 2.51, 9.84], [9.62, 9.46, 8.06], [7.79, 8.97, 9.91], [6.91, 10.47, 8.03], [11.15, 10.77, 1.18], [0.2, 10.71, 3.68], [9.25, 2.02, 2.04], [6.62, 6.72, 8.93], [9.14, 3.28, 6.42], [5.15, 4.21, 8.68], [8.12, 5.23, 4.17], [4.29, 5.39, 6.55], [6.69, 4.13, 6.34], [7.82, 7.32, 1.81], [1.06, 5.82, 2.35], [7.47, 9.29, 3.89], [7.27, 9.75, 1.29], [0.36, 10.64, 6.89], [2.53, 9.43, 9.05], [9.71, 4.64, 2.18], [0.99, 7.29, 8.95], [10.19, 9.16, 10.64], [4.31, 2.8, 6.18], [6.23, 2.93, 10.92], [0.46, 3.27, 6.88], [6.94, 0.97, 1.55], [10.7, 4.29, 4.59], [10.3, 6.7, 3.6], [7.31, 2.85, 3.45]], "Si": [[6.86, 4.43, 3.47], [9.66, 5.22, 3.74], [6.63, 0.54, 7.2], [10.24, 3.19, 1.46], [8.06, 10.55, 4.77], [6.84, 6.25, 0.86], [9.28, 8.65, 9.39], [5.28, 7.3, 9.7], [0.59, 7.08, 3.28], [7.77, 3.42, 7.32], [10.59, 3.06, 5.79], [4.01, 6.04, 0.69], [10.45, 10.75, 10.97], [8.01, 5.99, 9.36], [7.86, 1.56, 2.71], [0.22, 3.72, 10.4], [10.45, 9.6, 6.7], [7.43, 11.14, 0.48], [1.11, 7.27, 6.18], [2.61, 2.72, 9.19], [0.97, 4.56, 7.75], [3.68, 1.39, 6.68], [6.54, 9.88, 9.46], [1.2, 5.94, 0.66], [4.0, 5.18, 8.17], [4.72, 3.24, 0.14], [11.1, 9.76, 2.45], [8.01, 8.87, 2.4], [11.06, 6.46, 9.61], [5.12, 4.17, 5.85], [4.11, 4.15, 2.98], [2.49, 7.93, 8.57]]}}, "density": {"method": "The volume that VASP's r²SCAN+rVV10 gave after the learned potential's quench.", "known_error": "It was 4% from the measured density (root mean square) in 45 oxide glasses and dense films.", "caution": "Some of these results are doubtful; see the notes after them.", "g_per_cm3": 2.42, "notes_on_the_results": {"caution": ["In this cell, 7.6% of the volume lies over 2.2 Å from any atom, where another cell of this glass has 1%. Such holes can put the density, the conductivity and the dielectric constants far under a dense film's."]}}, "thermal_conductivity": {"method": "Calculated by the harmonic theory of Allen and Feldman, in r²SCAN+rVV10 without spin, by our plane-wave PAW DFT code. That relaxed the cell's atoms again at its volume, to 0.003 eV/Å, and found its force constants by perturbation theory, at 500 eV and Γ. They were interpolated to 4×4×4 wavevectors, with the long-ranged forces of the Born charges. A mode's diffusivity sums its couplings to the others by the heat flux, and we gave that sum's delta function a Gaussian's standard deviation of 1.5 meV, which is four spacings of the lower half of the modes. The modes have Bose–Einstein statistics, and the structure is frozen at every temperature. Anharmonicity, the long free paths of sound waves, any electrons' heat and a film's interfaces are left out.", "known_error": "It usually reads low, and it failed its check on films. For about 55 bulk oxide glasses at room temperature, it gave a median 0.8 of the measured value, and 0.65 to 1.1 for eight in ten. About a quarter of those were measured as diffusivities, which we multiplied by our own heat capacities. For 19 oxide and nitride films the median was 0.8 too, but that range was 0.5 to 1.6, and it predicted the changes between one laboratory's films no better than assuming none. In–Zn and In–Ga–Zn oxides read 0.45 to 0.75, and no oxide of Hf or Zr could be checked. Other temperatures are nearly unchecked, and the cold values can be much lower still, as Si₃N₄'s was at 100 K.", "at_300_k_w_per_m_k": 0.903, "along_x_y_and_z_at_300_k_w_per_m_k": [0.871, 0.809, 1.03], "by_temperature_w_per_m_k": {"100 K": 0.399, "150 K": 0.588, "200 K": 0.726, "250 K": 0.827, "300 K": 0.903, "400 K": 1.01, "500 K": 1.07, "600 K": 1.12}}, "dielectric_response": {"method": "Perturbation theory in r²SCAN+rVV10 by our DFT code, on a shifted 2×2×2 mesh, with the ions' part from the harmonic modes at Γ. One soft mode can dominate that part in a cell.", "known_error": "These weren't themselves checked against measurements. In 356 oxide cells both constants were a median 2% above those of a method in VASP, whose static constant erred by about 25% against measured oxides. That one was 1.6 to 1.8 times too high for five of nine films with much La or Zr, and only 0.4 to 0.6 of the four highest measured constants, those of Nb₂O₅, SrTa₂O₆, LaLuO₃ and a bismuth borate.", "electronic_dielectric_constant": 2.42, "static_dielectric_constant": 5.12, "mean_born_charges_e": {"Mg": 1.97, "N": -2.0, "O": -1.68, "Si": 3.14}}, "run_times": ["r²SCAN+rVV10 relaxation, perturbation theory with a field and Allen–Feldman sums in our DFT code (105 atoms): 504 s on 16 vCPUs (AMD EPYC)."]}